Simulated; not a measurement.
{"material": "LaZn₅ on AlGaN₂(000-1)", "family": "contacts to nitride semiconductors", "design": {"semiconductor": "AlGaN2", "face": "(000-1)", "contact": "LaZn5"}, "name": "LaZn₅ on AlGaN₂(000-1)", "semiconductor": "AlGaN2", "semiconductor_face": "(000-1)", "contact": "LaZn5", "contact_structure": "relaxed from COD 2233312", "contact_space_group": "P6/mmm", "spin": "none, so any magnetic order is left out", "terminating_element": null, "segregated_element": null, "method": "Periodic cells of alternating semiconductor and contact, each with two interfaces and its own orientation of the contact, which takes the strain. The learned potential PET-MAD chose each cell's endings and arrangement. Our DFT code then relaxed all but the semiconductor's middle in r²SCAN (PAW, 480 eV). A barrier joins r²SCAN's Fermi level to the bulk's HSE06 band edges through the electrostatic potential in that middle, with spin–orbit coupling in the valence edge. It is the named face's, and the interface energy is the mean of that face's and the opposite one's. The interface energy is against the bulk semiconductor and the strained contact, whose strain energy is the learned potential's, at the chemical potentials given, which are in the middle of any range that is left free, and against the pure element for any added atoms. That with no reservoir has each cell at the potentials that favour it least, of those that the two crystals allow with the difference between the two mixed elements held as given. A relaxation has settled once its forces are under 0.12 eV/Å and the next step promises under 0.03 eV, or once they are under 0.35 eV/Å and two steps have gained under 0.03 eV.", "check_against_measurements": {"summary": "This method failed its comparison with measurements on such contacts. Against published electron barriers of 13 contacts on GaN and AlN, it was 1.16 eV off (root mean square), though studies of n-type and p-type layers differ by more than that among themselves. Within one study, the difference between two contacts was 1.00 eV off, which is worse than the 0.42 eV of predicting none. AlGaN₂, BN, most compounds and interface energies are unchecked. That comparison came before the search was made to favour stoichiometric faces, and a rerun of most of its cases was still worse than predicting none. The calculated gaps of GaN and AlN are 3.15 and 5.61 eV, against a measured 3.43 (Liu et al., MRS Proceedings) and 6.02 (Physical Review B 82, 075208, 2010). So these values are this method's, and aren't known to be a real contact's.", "properties": {}}, "notes": ["with one cell, the barrier is that of the arrangement found, and another search could give a different one", "across this face the ordered alloy is a stack of pure planes, and each face is tried with only three of its four endings, so which parent compound's layer the contact meets, and a surplus of up to a plane, needn't be a preference", "on this polar face the barrier is rough, as the potential's slope in the semiconductor's middle is followed in a straight line to the face", "every interface is clean and at 0 K; the search lets the outer 3 to 4 Å of each crystal mix, which for a reactive metal can take up most or all of the contact, as that may be only 11 Å thick", "the search is short and can miss the lowest arrangement, and the barriers have no image lowering or band bending", "the k-mesh is shifted to leave out the zone's centre, so states at a band's very edge aren't sampled; a negative barrier means that the Fermi level lies in the band, and its size is rough", "VASP supplied the band edges' small steps from the k-mesh to the true extrema, and the spin–orbit shift", "the two mixed elements' chemical potentials differ as the energies of formation of AlN and GaN do, or as nearly as the contact allows", "in choosing the cells, any more or less N than a stoichiometric face has was priced at whichever end of the semiconductor's range of chemical potentials favours it least", "AlGaN₂ is an ordered crystal, which stands for the alloy with equal parts", "the search could add or remove outer atoms, so the element that meets the contact needn't be the one that usually ends this face"], "electron_barrier_eV": 1.79, "hole_barrier_eV": 2.4, "hse06_band_gap_eV": 4.18, "interface_energy_J_per_m2": 0.96, "interface_energy_with_no_reservoir_J_per_m2": 1.36, "values_are": "means over the cells", "cells_without_a_result": 0, "barrier_standard_error_eV": 0.27, "barrier_standard_error_is": "from the 0.27 eV by which such a contact's cells usually scatter", "chemical_potentials_against_the_elements_eV": {"Al": -2.6, "Ga": -0.65, "N": -0.65, "La": -1.05, "Zn": -0.21}, "cells": [{"contact_face": "(0001)", "contact_strains_percent": [0.4, 0.4], "area_angstrom2": 25.7, "formula": "Al12Ga12La4N25Zn17", "electron_barrier_eV": 1.79, "hole_barrier_eV": 2.4, "interface_energy_J_per_m2": 0.96, "rough_electron_barrier_at_the_opposite_face_eV": 1.95, "k_mesh": [6, 6, 1], "largest_force_eV_per_angstrom": 0.092, "relaxation_settled": true, "thickest_mixed_layer_angstrom": 0.0, "contact_atoms": 21, "contact_atoms_over_3.6_angstrom_from_the_semiconductors": 14, "structure_from_the_learned_potential": {"lattice_angstrom": [[4.718, 2.724, 0.0], [-4.718, 2.724, 0.0], [-0.826, -1.329, 35.559]], "species": ["Zn", "Zn", "Zn", "Zn", "Zn", "La", "N", "Ga", "N", "N", "Ga", "N", "Ga", "Al", "Al", "Al", "N", "N", "N", "Ga", "Ga", "Ga", "N", "N", "N", "Al", "Al", "Al", "N", "N", "N", "Ga", "Ga", "Ga", "N", "N", "N", "Al", "Al", "Al", "N", "N", "N", "Ga", "Ga", "Ga", "N", "N", "N", "Al", "Al", "Al", "N", "N", "N", "Zn", "Zn", "La", "Zn", "Zn", "Zn", "La", "Zn", "Zn", "Zn", "Zn", "Zn", "La", "Zn", "Zn"], "cartesian_positions_angstrom": [[3.188, 3.606, -12.74], [0.821, 2.235, -12.648], [-1.528, 3.618, -12.648], [2.281, 1.999, -10.372], [-0.593, 2.469, -10.376], [-3.845, 2.215, -10.676], [2.941, 3.747, -9.905], [3.112, 3.65, -7.968], [0.005, 5.444, -7.381], [-1.589, 2.714, -7.238], [1.615, 0.96, -7.956], [1.572, 2.741, -7.239], [-0.026, 3.566, -7.955], [-1.575, 2.721, -5.357], [0.004, -0.002, -5.414], [1.574, 2.728, -5.358], [-3.154, 3.628, -4.816], [-1.562, 0.901, -4.815], [-0.002, 3.641, -4.816], [-3.145, 3.632, -2.846], [-1.573, 0.908, -2.846], [0.0, 3.632, -2.846], [-1.573, 2.724, -2.178], [0.0, 0.0, -2.178], [1.573, 2.724, -2.178], [-1.573, 2.724, -0.286], [0.0, 0.0, -0.286], [1.573, 2.724, -0.286], [-3.145, 3.632, 0.286], [-1.573, 0.908, 0.286], [0.0, 3.632, 0.286], [-3.145, 3.632, 2.252], [-1.573, 0.908, 2.252], [0.0, 3.632, 2.252], [-1.573, 2.724, 2.919], [0.0, 0.0, 2.919], [1.573, 2.724, 2.919], [-1.57, 2.726, 4.81], [0.001, -0.002, 4.81], [1.572, 2.726, 4.81], [-3.145, 3.632, 5.386], [-1.572, 0.908, 5.386], [0.0, 3.632, 5.399], [-3.145, 3.633, 7.338], [-1.573, 0.91, 7.338], [0.0, 3.633, 7.364], [-0.0, 0.012, 8.02], [-1.582, 2.72, 8.02], [1.582, 2.72, 8.02], [0.001, 0.013, 9.899], [-1.581, 2.72, 9.9], [1.584, 2.72, 9.901], [0.0, 3.633, 10.446], [-3.145, 3.633, 10.515], [-1.572, 0.91, 10.516], [1.572, 0.915, 12.505], [-1.57, 0.92, 12.507], [0.006, 3.643, 12.78], [0.001, 0.919, 14.535], [-2.358, 2.281, 14.535], [2.361, 2.279, 14.534], [0.0, 3.642, 16.643], [1.575, 0.922, 16.6], [-1.578, 0.911, 16.6], [2.358, 2.28, 18.726], [0.0, 0.916, 18.68], [-2.358, 2.279, 18.68], [0.001, 3.641, 20.788], [1.549, 0.874, 20.768], [-1.551, 0.956, 20.77]]}, "structure_relaxed_in_r2scan": {"lattice_angstrom": [[4.718, 2.724, 0.0], [-4.718, 2.724, 0.0], [-0.829, -1.326, 35.604]], "species": ["Zn", "Zn", "Zn", "Zn", "Zn", "La", "N", "Ga", "N", "N", "Ga", "N", "Ga", "Al", "Al", "Al", "N", "N", "N", "Ga", "Ga", "Ga", "N", "N", "N", "Al", "Al", "Al", "N", "N", "N", "Ga", "Ga", "Ga", "N", "N", "N", "Al", "Al", "Al", "N", "N", "N", "Ga", "Ga", "Ga", "N", "N", "N", "Al", "Al", "Al", "N", "N", "N", "Zn", "Zn", "La", "Zn", "Zn", "Zn", "La", "Zn", "Zn", "Zn", "Zn", "Zn", "La", "Zn", "Zn"], "cartesian_positions_angstrom": [[3.195, 3.601, -12.765], [0.82, 2.235, -12.658], [-1.522, 3.62, -12.662], [2.276, 2.022, -10.371], [-0.605, 2.462, -10.364], [-3.826, 2.209, -10.69], [2.912, 3.767, -9.866], [3.102, 3.656, -7.953], [0.008, 5.442, -7.384], [-1.598, 2.726, -7.23], [1.611, 0.975, -7.969], [1.558, 2.744, -7.229], [-0.038, 3.562, -7.974], [-1.576, 2.725, -5.36], [0.008, -0.005, -5.425], [1.57, 2.726, -5.359], [-3.155, 3.628, -4.807], [-1.56, 0.901, -4.814], [-0.002, 3.642, -4.806], [-3.145, 3.632, -2.846], [-1.573, 0.908, -2.846], [0.0, 3.632, -2.846], [-1.573, 2.724, -2.178], [0.0, 0.0, -2.178], [1.573, 2.724, -2.178], [-1.573, 2.724, -0.286], [0.0, 0.0, -0.286], [1.573, 2.724, -0.286], [-3.145, 3.632, 0.286], [-1.573, 0.908, 0.286], [0.0, 3.632, 0.286], [-3.145, 3.632, 2.252], [-1.573, 0.908, 2.252], [0.0, 3.632, 2.252], [-1.573, 2.724, 2.919], [0.0, 0.0, 2.919], [1.573, 2.724, 2.919], [-1.572, 2.725, 4.81], [0.0, -0.001, 4.81], [1.572, 2.725, 4.81], [-3.145, 3.632, 5.385], [-1.572, 0.908, 5.385], [0.0, 3.632, 5.392], [-3.145, 3.633, 7.342], [-1.573, 0.908, 7.342], [0.0, 3.632, 7.355], [0.0, 0.006, 8.01], [-1.577, 2.722, 8.011], [1.578, 2.722, 8.011], [0.0, 0.004, 9.901], [-1.576, 2.722, 9.902], [1.577, 2.721, 9.902], [0.0, 3.632, 10.462], [-3.145, 3.632, 10.491], [-1.572, 0.908, 10.491], [1.577, 0.913, 12.478], [-1.581, 0.917, 12.478], [-0.003, 3.639, 12.799], [-0.002, 0.916, 14.552], [-2.361, 2.277, 14.546], [2.355, 2.278, 14.545], [-0.002, 3.64, 16.647], [1.573, 0.918, 16.611], [-1.576, 0.912, 16.611], [2.355, 2.279, 18.721], [0.001, 0.918, 18.69], [-2.361, 2.276, 18.698], [0.005, 3.636, 20.797], [1.549, 0.886, 20.791], [-1.542, 0.942, 20.79]]}}], "notes_on_the_results": {"notes": ["the search could add or remove atoms at the chemical potentials given, as if from a reservoir, and the interface energy includes what that gained; had the two crystals been their only source, with pure elements left over or the alloy's proportions shifted, the same cells would give 1.36 J/m², or less if those elements reacted in turn"]}, "run_times": ["structure search with the learned potential PET-MAD (70 atoms): 401 s on 16 vCPUs (AMD EPYC).", "r²SCAN relaxation in our DFT code (70 atoms): 158 s on 16 vCPUs (AMD EPYC).", "r²SCAN single point in our DFT code (70 atoms): 150 s on 16 vCPUs (AMD EPYC)."]}